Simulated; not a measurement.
{"title": "Ligand's removal by a reducing agent's fragment, on bare Al(111): first BF₃ dissociates at its bond to F; and in this step the two parts join again and leave", "sort": "ligand's removal by a reducing agent's fragment", "process": "Steps of this sort occur in the reducing step of a metal's deposition. These molecules and this surface are one of many combinations that were calculated for comparison, and need not be a working process.", "equation": "F* + BF₂* → BF₃", "notation": "A star marks what is bound to the surface.", "surface": "bare Al(111), carrying the product of BF₃ → BF₂* + F*. Its B atom is bonded to one Al of the face's own", "molecules": ["BF₃, boron trifluoride"], "series": [{"series": "on several surfaces: first BF₃ dissociates at its bond to F; and in this step the two parts join again and leave", "what_changes": "the surface", "here": "bare Al(111)"}], "method": {"slab": "The slab was cut from the bulk crystal, with 4 atomic layers. The lowest 2 are held at the bulk's places. The cell has r²SCAN+rVV10's own lattice constants. For this record DFT relaxed all but the 32 held atoms of the slab's 68 (Al₆₄BF₃), in a periodic cell of 11.28 by 11.28 Å at 120° (1.10 nm²) that is 22.5 Å high.", "dft": "Plane-wave PAW DFT in our DFT code, with a cutoff of 570 eV (around which the plane waves fade out), a 3×3 mesh of k-points centred on Γ, Gaussian smearing of 0.2 eV and a dipole correction. Each gas is one molecule in a box, at the same cutoff. Structures were converged on r²SCAN+rVV10's own forces, to 0.03 eV/Å unless a doubt says otherwise, by our optimiser, in which a learned potential only chooses the next point. Each energy is then a single point with a search for lower electronic states, magnetic ones included. The values in rev-vdW-DF2 and RPBE are such single points on r²SCAN+rVV10's structures, and not those methods' own minima or saddles. RPBE has no dispersion term, so can put a state that dispersion binds, as it does a large adsorbed molecule, far too high.", "search": "Paths were searched with the potential PET-MAD (PET-MAD-S 1.6, learned from r²SCAN without spin), with D3(BJ) added. From 1 choice of reacting atoms it relaxed 193 poses with the bonds half made, tried to climb from 5 of them to saddles, and drove the bonds from 20 other starts, and found 23 paths, repeats included. A second learned potential made 119 further searches for saddles. 2 of the lowest paths were then tried in DFT. The record gives one that runs downhill from the gas if there is one, and otherwise the lowest, preferring those without side reactions. Each saddle has a negative curvature in DFT, and was followed down on both sides. A lower path, or another reaction altogether, may exist.", "zero_point_terms": "They are harmonic, from the vibrations of 6 atoms at and around the reacting bonds, with all the others held. Each is for r²SCAN+rVV10's own states, and needn't suit a method whose value is between others.", "warnings": "The optimiser's points go through the program's interface for dynamics, which can warn of a trajectory's energy whenever the search jumps to an unrelated structure. A real change of electronic state at a given structure shows against its single point, and is then listed as a doubt."}, "known_errors": ["This sort of step hasn't been checked against measurements. Where 17 of our saddles' energies from the gas were set against experiments, mostly for small molecules on silicon and metals, r²SCAN+rVV10 was off by 0.38 eV on average (70% of their mean size), and too low in 16. On the same structures the error was 0.30 eV (55%) in rev-vdW-DF2, 0.28 eV (51%) in RPBE.", "In 97 random steps of this kind, searched with one potential, a second search with twice the tries found a path more than 0.1 eV lower, or one with no barrier, in 16, where barriers averaged 0.9 eV. Three slower ones hadn't ended, and neither search can find a mechanism that wasn't among its routes.", "On our structures, mostly of non-metals, VASP's single points repeated 133 of r²SCAN+rVV10's barriers to 0.008 eV on average (1% of their mean size), and 159 reaction energies to 0.012 eV (1%). A finer k-mesh moved such values by under 0.01 eV on average (under 1%), and by 0.17 eV at most.", "Energies are electronic ones, extrapolated to no smearing, with no zero-point, thermal or entropy terms and no spin–orbit coupling. They hold for this slab and coverage, and the slab's size wasn't varied for this case."], "doubts": ["Some of these results are doubtful; see the notes after them."], "reacting_bonds": {"site_and_mechanism": "from neighbouring sites", "bonds_to_form": ["B65–F66"], "bonds_free_to_break_or_stay": ["B65–Al51", "F66–Al52"]}, "outcome": "One saddle was found on the path.", "values": [{"quantity": "barrier", "definition": "The energy of the saddle less that of the surface before the step.", "eV": {"r²SCAN+rVV10": 0.03, "rev-vdW-DF2": 0.05, "RPBE": 0.1}, "agreement": "The slab's 2 methods with dispersion span 0.02 eV.", "zero_point_term_to_add_eV": {"r²SCAN+rVV10": -0.01}}, {"quantity": "reverse barrier", "definition": "The energy of the saddle less that of the path's end.", "eV": {"r²SCAN+rVV10": 0.08, "rev-vdW-DF2": 0.05, "RPBE": 0.03}, "agreement": "The slab's 2 methods with dispersion span 0.03 eV.", "zero_point_term_to_add_eV": {"r²SCAN+rVV10": -0.02}}, {"quantity": "reaction energy", "definition": "The energy of the products apart less that of the surface before the step. It's negative where the step releases energy. The surface after was relaxed from this path's end, and may not be in its lowest form.", "eV": {"r²SCAN+rVV10": -0.17, "rev-vdW-DF2": -0.11, "RPBE": -0.58}, "agreement": "The slab's 2 methods with dispersion agree on the sign, and span 0.06 eV, or 35% of r²SCAN+rVV10's value. RPBE, without dispersion, has the same sign as r²SCAN+rVV10.", "zero_point_term_to_add_eV": {"r²SCAN+rVV10": 0.04}}, {"quantity": "reaction energy before anything leaves", "definition": "The energy of the path's end less that of the surface before the step.", "eV": {"r²SCAN+rVV10": -0.05, "rev-vdW-DF2": 0.0, "RPBE": 0.06}, "agreement": "The slab's 2 methods with dispersion span 0.05 eV. RPBE, without dispersion, has the opposite sign to r²SCAN+rVV10.", "zero_point_term_to_add_eV": {"r²SCAN+rVV10": 0.01}}, {"quantity": "desorption energy of what leaves", "definition": "The energy of the products apart less that of the path's end. It includes the surface's relaxation afterwards, and no barrier to it was searched for.", "eV": {"r²SCAN+rVV10": -0.12, "rev-vdW-DF2": -0.11, "RPBE": -0.64}, "agreement": "The slab's 2 methods with dispersion agree on the sign, and span 0.01 eV, or 8% of r²SCAN+rVV10's value. RPBE, without dispersion, has the same sign as r²SCAN+rVV10.", "zero_point_term_to_add_eV": {"r²SCAN+rVV10": 0.03}}], "rate_constants": {"about": "log₁₀ of rates in s⁻¹ over one saddle at one site, by harmonic transition-state theory. Each takes its method's energies, and r²SCAN+rVV10's quantum vibrations of the atoms that the zero-point terms cover, with those under 50 cm⁻¹ raised to that. The spread is that of the methods with dispersion. It isn't the whole error, since tunnelling, other paths, anharmonic motion and the other atoms' entropy are left out. None is given where a barrier is too low for the theory, or from a molecule that the method binds by under 3kT. They haven't been checked against measurements, and aren't rates of growth or etching.", "tables": [{"of": "From the surface before the step over the saddle.", "rates": [{"celsius": 100, "log10_per_second": {"r²SCAN+rVV10": null, "rev-vdW-DF2": 11.4, "RPBE": 10.8}}, {"celsius": 200, "log10_per_second": {"r²SCAN+rVV10": null, "rev-vdW-DF2": 11.5, "RPBE": 11.0}}, {"celsius": 300, "log10_per_second": {"r²SCAN+rVV10": null, "rev-vdW-DF2": 11.6, "RPBE": 11.2}}, {"celsius": 400, "log10_per_second": {"r²SCAN+rVV10": null, "rev-vdW-DF2": 11.7, "RPBE": 11.3}}]}]}, "notes": ["A separate search over sites and conformers found no product of this equation alone that lies more than 0.05 eV below this path's."], "states": {"about": "All of these are r²SCAN+rVV10's, unless a key names another method. An atom's number is its place in the cell, and a bonded neighbour is any atom within about 1.3 times the sum of the covalent radii, which at a saddle can be a mere contact. Energies count from the surface before the step, with any arriving gas far away. An imaginary wavenumber is from DFT's curvature along a direction that the optimiser's model gave, so its size is a lower limit. Stiff vibrations are the harmonic ones above 1300 cm⁻¹, of the atoms around the reacting bonds alone. Bader's charges are left out where their basins were doubtful, and on a slab with covalent bonds between like atoms, where their signs can mislead. Löwdin's are on another scale, and are too positive by the electrons that their orbitals miss, as their mean shows. Where a molecule has no bound empty level, its LUMO is a state of its box. The dipole is the whole cell's, and is positive where its positive end is on top.", "in_order": [{"state": "the surface before the step", "is": "a minimum", "energy_eV": 0.0, "lengths_Å": {"B65–F66": 2.5, "B65–Al51": 2.18, "F66–Al52": 1.7}, "bonded_neighbours_Å": {"Al51": "B65 2.18, 9 Al at 2.80 to 2.94", "Al52": "F66 1.70, 9 Al at 2.82 to 3.07", "B65": "F67 1.33, F68 1.33, Al51 2.18", "F66": "Al52 1.70"}, "loewdin_charges_e": {"Al51": -0.03, "Al52": 0.52, "B65": 0.59, "F66": -0.52, "mean of all atoms": 0.05}, "work_function_eV": 4.87, "dipole_e_Å": -0.46}, {"state": "the path's start", "is": "a minimum", "energy_eV": 0.0, "lengths_Å": {"B65–F66": 2.49, "B65–Al51": 2.18, "F66–Al52": 1.7}}, {"state": "the saddle", "is": "a saddle", "energy_eV": 0.03, "lengths_Å": {"B65–F66": 1.97, "B65–Al51": 2.22, "F66–Al52": 1.74}, "angles_deg": {"Al51–B65–F66": 99, "Al52–F66–B65": 107}, "imaginary_wavenumber_per_cm": 167, "bonded_neighbours_Å": {"Al51": "B65 2.22, 9 Al at 2.80 to 2.93", "Al52": "F66 1.74, 9 Al at 2.80 to 3.03", "B65": "F67 1.33, F68 1.34, Al51 2.22", "F66": "Al52 1.74"}, "loewdin_charges_e": {"Al51": -0.01, "Al52": 0.47, "B65": 0.6, "F66": -0.46, "mean of all atoms": 0.05}, "work_function_eV": 4.84, "dipole_e_Å": -0.44}, {"state": "the path's end", "is": "a minimum", "energy_eV": -0.05, "lengths_Å": {"B65–F66": 1.53, "B65–Al51": 2.36, "F66–Al52": 1.88}, "bonded_neighbours_Å": {"Al51": "B65 2.36, 9 Al at 2.81 to 2.90", "Al52": "F66 1.88, 9 Al at 2.81 to 2.97", "B65": "F67 1.35, F68 1.36, F66 1.53, Al51 2.36", "F66": "B65 1.53, Al52 1.88"}, "loewdin_charges_e": {"Al51": -0.01, "Al52": 0.36, "B65": 0.67, "F66": -0.34, "mean of all atoms": 0.05}, "work_function_eV": 4.71, "dipole_e_Å": -0.36}, {"state": "the surface after the step", "is": "a minimum", "bonded_neighbours_Å": {"Al51": "9 Al at 2.82 to 2.83", "Al52": "9 Al at 2.82 to 2.83"}, "loewdin_charges_e": {"Al51": 0.05, "Al52": 0.05, "mean of all atoms": 0.05}, "work_function_eV": 4.14, "dipole_e_Å": 0.0}, {"state": "the leaving gas", "is": "a molecule of BF₃", "lengths_Å": {"B65–F66": 1.31}, "stiff_vibrations_per_cm": [1462, 1462], "bonded_neighbours_Å": {"B65": "F66 1.31, F68 1.31, F67 1.31", "F66": "B65 1.31"}, "bader_charges_e": {"B65": 2.51, "F66": -0.84}, "loewdin_charges_e": {"B65": 1.1, "F66": -0.29, "mean of all atoms": 0.06}, "homo_lumo_gap_eV": {"r²SCAN+rVV10": 10.21}}]}, "structures": {"about": "Positions in Å of the reacting groups and the atoms that hold them, with the vacuum along +z. The slab is periodic in its plane, so two bonded atoms may be printed a cell apart. The minima and saddles are r²SCAN+rVV10's.", "the path's start": "Al51 2.85 1.59 13.06; Al52 1.39 4.10 13.22; B65 2.76 1.88 15.22; F66 1.46 3.99 14.91; F67 1.81 1.33 15.96; F68 3.73 2.50 15.88", "the saddle": "Al51 2.84 1.60 13.05; Al52 1.39 4.10 13.16; B65 2.59 2.23 15.16; F66 1.54 3.87 14.88; F67 1.69 1.59 15.91; F68 3.62 2.79 15.80", "the path's end": "Al51 2.83 1.63 13.00; Al52 1.39 4.08 13.08; B65 2.53 2.64 15.12; F66 1.59 3.84 14.93; F67 1.88 1.76 15.90; F68 3.69 3.14 15.61"}, "notes_on_the_results": {"doubts": ["At the path's end the leaving molecule's central atom is still bonded to the metal. Its release may have a saddle of its own, which wasn't sought, so the largest rise may be too low.", "The products apart lie below the path's end, so the surface or the molecule has rearranged, and the desorption energy is no plain binding energy."]}, "run_times": ["search for the lowest product with the learned potential PET-MAD and D3(BJ), 2 runs (68 atoms): 95 to 265 s each on 16 vCPUs (AMD EPYC, Intel Xeon).", "first guesses at the step's saddles with the learned potential PET-MAD and D3(BJ), 2 runs (68 atoms): 128 to 230 s each on 16 vCPUs (AMD EPYC, Intel Xeon).", "relaxations with a learned potential, and not DFT, 2 runs (64 to 68 atoms): 2 to 41 s each on one shared H100.", "checks of the proposed structures with the learned potential PET-MAD and D3(BJ), 3 runs (68 atoms): 17 to 57 s each on 8 vCPUs (AMD EPYC, Intel Xeon).", "r²SCAN+rVV10 relaxation in our DFT code, with the learned potential PET-MAD choosing the steps, 9 runs (64 to 68 atoms): 40 to 217 s each on 16 vCPUs (AMD EPYC, Intel Xeon).", "r²SCAN+rVV10 single point in our DFT code, with a search for lower electronic states, 12 runs (64 to 68 atoms): 112 to 296 s each on 16 vCPUs (AMD EPYC, Intel Xeon, Intel Xeon 6975P-C, Intel Xeon Platinum 8488C).", "r²SCAN+rVV10 relaxation of a molecule in our DFT code, with the learned potential PET-MAD choosing the steps, 2 runs (4 atoms): 27 to 33 s each on 8 vCPUs (Intel Xeon).", "r²SCAN+rVV10 single point of a molecule in our DFT code, with a search for lower electronic states, 2 runs (4 atoms): 24 to 36 s each on 8 vCPUs (AMD EPYC 9755, Intel Xeon).", "search for the step's paths with the learned potential PET-MAD and D3(BJ) (68 atoms): 603 s on 16 vCPUs (AMD EPYC).", "searches for saddles and their ends with a learned potential, and not DFT, 3 runs (68 atoms): 3 to 28 s each on one shared H100.", "turning groups about their bonds, with no energies: 2 s on 4 vCPUs (AMD EPYC).", "r²SCAN+rVV10 search for saddles and their ends in our DFT code, with the learned potential PET-MAD choosing the steps (68 atoms): 382 s on 16 vCPUs (AMD EPYC).", "rev-vdW-DF2 single point of a molecule in our DFT code, with a search for lower electronic states (4 atoms): 18 s on 8 vCPUs (AMD EPYC 9755).", "RPBE single point of a molecule in our DFT code, with a search for lower electronic states (4 atoms): 8 s on 8 vCPUs (AMD EPYC 9755).", "rev-vdW-DF2 single point in our DFT code, with a search for lower electronic states (68 atoms): 146 s on 16 vCPUs (AMD EPYC 9755).", "RPBE single point in our DFT code, with a search for lower electronic states (68 atoms): 100 s on 16 vCPUs (Intel Xeon).", "rev-vdW-DF2 single points on 3 structures in our DFT code, with a search for lower electronic states (68 atoms): 380 s on 16 vCPUs (Intel Xeon 6975P-C).", "RPBE single points on 3 structures in our DFT code, with a search for lower electronic states (68 atoms): 292 s on 16 vCPUs (AMD EPYC).", "r²SCAN+rVV10 force constants by finite differences in our DFT code, 4 runs (64 to 68 atoms): 95 to 828 s each on 16 vCPUs (AMD EPYC, Intel Xeon 6975P-C).", "r²SCAN+rVV10 force constants by finite differences in our DFT code (4 atoms): 88 s on 8 vCPUs (AMD EPYC 9755)."]}